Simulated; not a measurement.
{"formula": "Ti9Ni2Ru18B8", "space_group": "P4/mbm", "property": "magnetic ground state among collinear orders", "method": {"name": "r²SCAN", "program": "dft", "known_error": "On metals of V to Ni other than oxides and halides in our tests, it told rightly whether a magnet has a net moment or is an antiferromagnet in 82 of 96, made strong magnets' net moments 14% too large on average, and gave moments to 13 of 22 that have no magnetic order. Its competing phases and elements may have used any of our builds. Put on one zero, their energies agreed within 0.13 meV per atom in nine of ten, but about one magnetic run in fifty ended in another state."}, "notes": ["The moments are spins alone, and a site's is that within a sphere whose radius is about 0.4 of its atom's shortest bond.", "A label such as Ti2 counts that element's sites, in the structure's order.", "Moments that are too large can reverse the polarisation's sign, as they do in iron.", "In our tests r²SCAN made most magnetic metals' net moments too large, a few by over half. A weak moment can be several times too large, and even a large one may not be real."], "caution": "Some of these results are doubtful; see the notes after them.", "structure": {"cell": {"a": 17.468, "c": 2.98}, "sites": [["Ti", "2a", 0, 0, 0], ["Ti", "4g", 0.1714, 0.6714, 0], ["Ti", "4g", 0.3023, 0.8023, 0], ["Ti", "8i", 0.0354, 0.8121, 0], ["Ni", "4g", 0.0487, 0.5487, 0], ["Ru", "4h", 0.4198, 0.9198, 0.5], ["Ru", "8j", 0.0518, 0.6691, 0.5], ["Ru", "8j", 0.0688, 0.0988, 0.5], ["Ru", "8j", 0.0812, 0.2557, 0.5], ["Ru", "8j", 0.168, 0.7893, 0.5], ["B", "8i", 0.0369, 0.337, 0], ["B", "8i", 0.1207, 0.1704, 0]], "relaxed_in": "r²SCAN", "starting_structure": "a calculated one from the Materials Project"}, "values": {"magnetic_order": "ferromagnetic", "kind_of_order_is_decided_in_this_method": false, "net_moment_μB_per_formula_unit": 3.59, "magnetisation_T": 0.092, "site_moments_μB": {"Ti2": -0.04, "Ti3": -0.04, "Ni": 0.93, "Ru1": 0.27, "Ru2": 0.27, "Ru4": 0.04}, "spin_polarisation_at_fermi_level_percent": -4, "list_of_orders": [{"order": "parallel spins", "energy_meV_per_magnetic_atom": 0}, {"order": "spins opposed in none of the Ni–Ni pairs at 2.41 Å, none at 2.98 Å and half at 11.21 Å", "energy_meV_per_magnetic_atom": 1.5}, {"order": "spins opposed in none of the Ni–Ni pairs at 2.41 Å, none at 2.98 Å and all at 11.21 Å", "energy_meV_per_magnetic_atom": 7.5}, {"order": "spins opposed in all of the Ni–Ni pairs at 2.41 Å, none at 2.98 Å and half at 11.21 Å", "energy_meV_per_magnetic_atom": 36}]}, "ground_state": {"method": "r²SCAN", "program": "dft", "energy_above_hull_meV_per_atom": 37}, "notes_on_the_results": {"notes": ["By their coarse meshes of k-points, the list's energies can be several meV off.", "The polarisation is averaged over about 0.1 eV, and is negative since it favours the minority spin.", "The magnetic order is undecided, since the lowest states are too close to rank with confidence. One of them has opposed spins and no net moment, and the values are for another.", "This is the lowest state found from ten collinear starts. The list's distances and energies, per Ni, are from rougher runs with fewer k-points, on the structure relaxed from parallel spins. With the full k-points, and relaxed only where that promised a gain, the best other state lies 2.1 meV per Ni higher. The list leaves out further states, from +42 up."]}}